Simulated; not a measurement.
{"formula": "V2Pd5Pt5", "space_group": "C2/m", "property": "relaxed structure and formation energy", "method": {"name": "r²SCAN", "program": "dft", "known_error": "On magnetic metals in our tests, it missed measured formation enthalpies by 0.08 eV per atom and volumes by 2% on average. Its competing phases and elements may have used any of our builds. Put on one zero, their energies agreed within 0.13 meV per atom in nine of ten, but about one magnetic run in fifty ended in another state."}, "notes": ["A learned potential took the relaxation's first steps, and DFT finished it. No distortion of lower symmetry was looked for, except any that an order of spins or orbitals brings, so the crystal may be unstable against one.", "The values with spin–orbit coupling rest on a further run, with no atom moved and the spins started along c. All the others leave it out.", "The hull is built from a list of measured and predicted phases of these elements, in the same method. Most of those were relaxed by a learned potential and then loosely by DFT, which in a few left the potential's cell as it was.", "In our tests the cohesive energies of 22 transition metals missed by 0.4 eV per atom on average, and a compound carries its elements' errors in proportion.", "The states at the Fermi level are averaged over about 0.1 eV.", "A label such as Pd1 counts that element's sites, in the structure's order.", "The formation energy is relative to bcc V, fcc Pd (ferromagnetic in r²SCAN, unlike the real metal; the moments lower that metal by about 10 meV per Pd atom) and fcc Pt.", "Our list of phases has no other structure of this formula, so none was compared.", "r²SCAN can give a metal moments that are too large, or that the real one lacks, and can choose the wrong order."], "structure": {"cell": {"a": 11.656, "b": 3.861, "c": 8.757, "beta": 116.15}, "sites": [["V", "4i", 0.0856, 0, 0.7578], ["Pd", "2a", 0, 0, 0], ["Pd", "4i", 0.1642, 0, 0.5006], ["Pd", "4i", 0.2554, 0, 0.2531], ["Pt", "2d", 0, 0.5, 0.5], ["Pt", "4i", 0.3322, 0, -0.0003], ["Pt", "4i", 0.4249, 0, 0.7485]], "relaxed_in": "r²SCAN", "before_relaxation": {"source": "a calculated one from the Alexandria database", "space_group": "C2/m", "cell": {"a": 11.732, "b": 3.885, "c": 8.815, "beta": 116.12}, "sites": [["V", "4i", 0.0857, 0, 0.7577], ["Pd", "2a", 0, 0, 0], ["Pd", "4i", 0.1635, 0, 0.5014], ["Pd", "4i", 0.2556, 0, 0.2528], ["Pt", "2d", 0, 0.5, 0.5], ["Pt", "4i", 0.3321, 0, 0.0004], ["Pt", "4i", 0.4263, 0, 0.7492]]}}, "values": {"formation_energy_eV_per_atom": -0.338, "energy_above_hull_meV_per_atom": 1, "cohesive_energy_eV_per_atom": 5.19, "band_gap_eV": 0.0, "states_at_fermi_level_per_eV_per_atom": 1.0, "unenhanced_sommerfeld_coefficient_mJ_per_K2_per_mol_of_atoms": 2.35, "density_g_per_cm3": 15.11, "volume_Å3_per_atom": 14.74, "magnetic_order": "antiferromagnetic", "kind_of_order_is_decided_in_this_method": true, "net_moment_μB_per_formula_unit": 0.0, "formation_energy_with_spin_orbit_eV_per_atom": -0.331, "band_gap_with_spin_orbit_eV": 0.0, "states_at_fermi_level_with_spin_orbit_per_eV_per_atom": 0.98, "dimensions_of_bonding": 3, "is_polar": false, "nearest_neighbours_Å": {"V–Pt": 2.67, "Pt–Pt": 2.68, "Pd–Pt": 2.71, "V–Pd": 2.71}, "neighbours": {"V": "7 Pt at 2.67 to 2.80 Å and 5 Pd (3 at 2.71, 1 at 2.78 and 1 at 2.79 Å) [cuboctahedron]", "Pd1": "2 V at 2.71 Å, 8 Pt (4 at 2.75 and 4 at 2.76 Å) and 2 Pd at 2.82 Å [cuboctahedron]", "Pd2": "5 Pt (2 at 2.72, 2 at 2.75 and 1 at 2.85 Å), 5 Pd (2 at 2.73, 2 at 2.78 and 1 at 2.80 Å) and 2 V at 2.78 and 2.79 Å [cuboctahedron]", "Pd3": "2 V at 2.71 Å, 6 Pt at 2.71 to 2.85 Å and 4 Pd (2 at 2.73, 1 at 2.80 and 1 at 2.82 Å) [cuboctahedron]", "Pt1": "2 Pt at 2.68 Å, 6 Pd (2 at 2.71 and 4 at 2.72 Å) and 4 V at 2.80 Å [cuboctahedron]", "Pt2": "3 V (2 at 2.71 and 1 at 2.72 Å), 4 Pt (3 at 2.72 and 1 at 2.85 Å) and 5 Pd (1 at 2.73, 2 at 2.75 and 2 at 2.77 Å) [cuboctahedron]", "Pt3": "2 V at 2.67 Å, 3 Pt (1 at 2.68, 1 at 2.72 and 1 at 2.85 Å) and 7 Pd (2 at 2.75, 2 at 2.76 and 3 at 2.85 Å) [cuboctahedron]"}, "shortest_distances_of_other_pairs_Å": {"V–V": 3.86}, "lowest_mixture_of_other_formulas": [{"formula": "VPd4Pt3", "space_group": "Immm", "share_of_atoms": 0.75, "formation_energy_eV_per_atom": -0.276, "structure_is_from": "Alexandria"}, {"formula": "VPt2", "space_group": "Immm", "share_of_atoms": 0.203, "formation_energy_eV_per_atom": -0.615, "structure_is_from": "the Materials Project"}, {"formula": "VPd8", "space_group": "I4/mmm", "share_of_atoms": 0.047, "formation_energy_eV_per_atom": -0.173, "structure_is_by_analogy": true}], "energy_above_that_mixture_meV_per_atom": 1}, "notes_on_the_results": {"notes": ["The relaxed crystal is itself among the listed phases, one from Alexandria."]}, "run_times": {"relaxation_and_ground_state": ["The learned potential PET-OMat, first guess at the structure, which DFT may not use (12 atoms): 8 s on 4 vCPUs (Intel Xeon).", "r²SCAN single point, 2 runs (12 atoms): 13 s (200 k-points, light settings) and 22 s (54 k-points, spin-polarised) on 4 vCPUs (AMD EPYC).", "r²SCAN single point, 19 runs (spin-polarised): from 11 s (12 atoms, 200 k-points, light settings) to 68 s (24 atoms, 270 k-points) on 16 vCPUs (AMD EPYC), summing to 9.5 min.", "r²SCAN relaxation, 2 runs (spin-polarised): 35 s (12 atoms, 240 k-points, 5 steps) and 60 s (24 atoms, 120 k-points, 4 steps) on 16 vCPUs (AMD EPYC).", "r²SCAN single point with band energies, 2 runs (24 atoms, 270 k-points, spin-polarised): 2.1 min (bands at 178 k-points) and 2.4 min (bands at 179 k-points) on 16 vCPUs (AMD EPYC).", "r²SCAN single point with density of states (24 atoms, 60 k-points, 480-point k-mesh for the density of states, spin-polarised): 90 s on 16 vCPUs (AMD EPYC).", "r²SCAN+SOC single point with density of states (24 atoms, 60 k-points, 480-point k-mesh for the density of states): 7.3 min on 16 vCPUs (AMD EPYC).", "Together these used 6.6 vCPU-hours."]}}